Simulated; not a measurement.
{"formula": "Fe4O3F5", "space_group": "Cmcm", "property": "electronic permittivity and Born charges", "method": {"name": "HSE06 perturbation theory, with the ions held, on the structure from r²SCAN+U (U = 2.5 eV on Fe), in its magnetic order", "program": "dft", "known_error": "In our tests of HSE06 on 15 magnetic insulators, beside four in which it gave no value or didn't finish, the electronic permittivity was typically 6% from the measured one, and no crystal's mean error was much over 10%, except in two compounds of Eu, whose values were 20 and 51% too high."}, "notes": ["The indices and the reflectance, at normal incidence, hold well below the gap and above the vibrations, and the polarisability is by Clausius and Mossotti's relation. A single permittivity is a mean over directions, and the single index and the reflectance follow from the mean electronic permittivity. The principal indices are listed lowest first, and the birefringence is their spread.", "Tensors have x along a and y in the plane of a and b, and a Born tensor is that of the atom at its site's listed position, with a row for each direction of the field. An element's sites are numbered in the structure's order.", "The structure's stability wasn't tested in HSE06.", "The remaining notes are on the crystal's structure and ground state.", "In our tests on five chlorides and bromides, the gap in r²SCAN with a U was up to 1.5 eV too narrow. We have tested no fluoride, whose gap may be several eV too narrow.", "r²SCAN+U can choose the wrong magnetic order, or give one to a crystal that really has none."], "caution": "Some of these results are doubtful; see the notes after them.", "structure": {"cell": {"a": 6.929, "b": 6.402, "c": 12.182}, "sites": [["Fe", "4a", 0, 0, 0], ["Fe", "4c", 0, 0.0298, 0.25], ["Fe", "8f", 0, 0.4894, 0.1183], ["O", "4c", 0, 0.3257, 0.25], ["O", "8f", 0, 0.296, 0.5026], ["F", "4c", 0, 0.7162, 0.25], ["F", "16h", 0.2037, 0.005, 0.1201]], "relaxed_in": "r²SCAN+U (U = 2.5 eV on Fe)", "starting_structure": "a calculated one from the Materials Project"}, "values": {"electronic_permittivity": 4.2, "refractive_index": 2.05, "principal_refractive_indices": [1.729, 2.14, 2.242], "birefringence": 0.513, "reflectance_below_the_gap": 0.118, "electronic_polarisability_Å3_per_formula_unit": 16.6, "electronic_permittivity_tensor": [[2.99, 0, 0], [0, 4.58, 0], [0, 0, 5.02]], "born_charges_e": [{"site": "Fe1", "mean": 4.4, "tensor": [[3.17, 0, 0], [0, 5.89, 0.1], [0, 0.33, 4.13]]}, {"site": "Fe2", "mean": 2.07, "tensor": [[1.92, 0, 0], [0, 2.94, 0], [0, 0, 1.37]]}, {"site": "Fe3", "mean": 3.81, "tensor": [[3.22, 0, 0], [0, 3.2, -0.29], [0, -0.7, 5.01]]}, {"site": "O1", "mean": -2.34, "tensor": [[-1.05, 0, 0], [0, -2.28, 0], [0, 0, -3.7]]}, {"site": "O2", "mean": -2.45, "tensor": [[-1.03, 0, 0], [0, -3.86, -0.15], [0, -0.01, -2.48]]}, {"site": "F1", "mean": -1.4, "tensor": [[-0.68, 0, 0], [0, -1.94, 0], [0, 0, -1.58]]}, {"site": "F2", "mean": -1.36, "tensor": [[-1.94, 0.07, -0.14], [0.16, -0.82, -0.04], [0.22, -0.04, -1.32]]}]}, "ground_state": {"method": "r²SCAN+U", "program": "dft", "energy_above_hull_meV_per_atom": 38, "magnetic_order": "ferrimagnetic"}, "notes_on_the_results": {"notes": ["Where the gap without exact exchange is narrow or closed, as it is here, HSE06's electronic permittivity can be far off."]}, "run_times": {"this_property": ["HSE06 single point (24 atoms, 32 k-points, spin-polarised): 5.3 min on 16 vCPUs (Intel Xeon).", "HSE06 DFPT permittivity and Born charges with their ground state (24 atoms, 32 k-points, further k-points of its own for the field's response, spin-polarised): 12 min on 32 vCPUs (Intel Xeon).", "Together these used 8.1 vCPU-hours."]}}